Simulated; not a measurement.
{"formula": "La3PdGa10", "space_group": "Pmmm", "property": "optical response and colour of a metal", "method": {"name": "r²SCAN", "program": "dft", "known_error": "In our tests on 21 metals, its reflectance near 633 nm missed the measured one by 4 percentage points in the median, but by 19 to 28 in copper, TiN and AuAl₂, and in an earlier test by 38 in VN."}, "notes": ["The spectrum is that of independent particles, without local fields or spin–orbit coupling. The free electrons' damping isn't calculated, but taken as 0.1 eV. The transitions between bands are smeared by 0.1 eV, and their lifetimes, which would smooth peaks and dips, are left out.", "A reflectance is a flat surface's at normal incidence, and the colour is that of its mirror reflection in daylight. They and ε are means over polarisations. The film is free-standing and has that mean ε, and the sunlight is AM1.5G. The sphere is far smaller than the wavelength, and a value for a range is a mean over photon energy.", "r²SCAN misplaces the f levels of La, so the transitions from or to them are unreliable.", "The lowest plasmon is taken as the first energy at which ε₁ rises through zero with an ε₂ under 2, or under 5 if that zero is sharp. The strongest peak of energy loss can lie far higher. Over 8 eV ε₁ often grazes zero, so the plasmon can be many eV wide, and another zero could have counted. Its energy hasn't been tested against measurement."], "structure": {"cell": {"a": 4.34, "b": 4.416, "c": 15.322}, "sites": [["La", "1a", 0, 0, 0], ["La", "2s", 0.5, 0, 0.252], ["Pd", "1d", 0.5, 0, 0.5], ["Ga", "2q", 0, 0, 0.4118], ["Ga", "2r", 0, 0.5, 0.1575], ["Ga", "2r", 0, 0.5, 0.3168], ["Ga", "2t", 0.5, 0.5, 0.0808], ["Ga", "2t", 0.5, 0.5, 0.4125]], "relaxed_in": "r²SCAN", "starting_structure": "a calculated one, made by putting other elements into a structure from the Materials Project or the Crystallography Open Database and relaxing it with the learned potential PET-OMat"}, "values": {"unscreened_plasma_energy_of_free_electrons_eV": 3.29, "least_unscreened_plasma_energy_over_polarisations_eV": 1.95, "polarisation_of_plasmon_and_onset": "along a", "lowest_plasmon_eV": 13.54, "interband_onset_eV": null, "reflectance_percent": {"450 nm": 53, "550 nm": 54, "633 nm": 56, "650 nm": 57}, "permittivity_at_633_nm": {"ε1": 0.15, "ε2": 23}, "interband_ε2": {"0.5 eV": 39, "0.75 eV": 37, "1 eV": 37, "1.25 eV": 33, "1.5 eV": 27, "2 eV": 22, "3 eV": 17, "5 eV": 8.2}, "colour_CIELAB": {"L*": 79, "a*": 0, "b*": 1, "C*": 1}, "sunlight_absorbed_by_an_opaque_piece_percent": 43, "daylight_through_a_10_nm_film_percent": 21, "width_of_hyperbolic_range_eV": 0.0, "absorption_of_a_small_sphere_in_water_um2_per_um3": {"400 to 700 nm": 13, "700 to 1350 nm": 4.4}, "mean_interband_ε2_from_800_to_2500_nm": 35}, "ground_state": {"method": "r²SCAN", "program": "dft", "energy_above_hull_meV_per_atom": 0, "magnetic_order": "none"}, "notes_on_the_results": {"notes": ["The free electrons' plasma energy is 3.29 eV (3.8 along a, 3.8 along b and 2.0 along c). The plasmon is given for light polarised along a, where the crystal conducts best. That polarisation's ε₁ first rises through zero at 0.60 eV, but with an ε₂ of 46 that is too damped to count as a plasmon. The lowest zero that is sharp, or has little loss, is the plasmon at 13.54 eV.", "For light polarised along a, the ε₂ of the transitions between bands is already over 1 at 0.3 eV, the lowest energy that is looked at, so no onset is given. A clear window, in which it stays under 1 just above the plasmon, is looked for only where the plasmon lies under 5 eV.", "At 633 nm, by axis, ε is −1.6 + 22i along a, −0.70 + 23i along b and 2.7 + 23i along c. Depending on the polarisation, it reflects 57% along a, 57% along b and 54% along c, a contrast of 2 points by the unrounded values.", "The absorption of a small sphere of it in water has no strong, clear peak between 0.5 and 5 eV, but rises to 65 μm² per μm³ by 5 eV. The sphere's plasmon needs ε₁ near −3.5 and a small ε₂.", "From 1.30 eV to 3.17 eV, ε₁ is negative for one polarisation and positive for another, and that is the widest of several such stretches. But to count as hyperbolic it has to be larger in size than ε₂ in both, and no such range is 0.05 eV wide. Within that stretch it comes nearest at 1.48 eV, where ε is −6.0 + 32i along a, 5.9 + 25i along b and 5.9 + 26i along c."]}, "run_times": {"this_property": ["r²SCAN single point with independent-particle optics (14 atoms, 196 k-points, 98-point k-mesh for the optics, 217 bands, k·p interpolation between the k-points): 3.8 min on 4 vCPUs (AMD EPYC)."]}}